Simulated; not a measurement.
{"formula": "Co2WGa", "space_group": "P4/mmm", "property": "optical response and colour of a metal", "method": {"name": "r²SCAN", "program": "dft", "known_error": "In our tests on 21 metals, its reflectance near 633 nm missed the measured one by 4 percentage points in the median, but by 19 to 28 in copper, TiN and AuAl₂, and in an earlier test by 38 in VN."}, "notes": ["The spectrum is that of independent particles, without local fields or spin–orbit coupling. The free electrons' damping isn't calculated, but taken as 0.1 eV. The transitions between bands are smeared by 0.1 eV, and their lifetimes, which would smooth peaks and dips, are left out.", "A reflectance is a flat surface's at normal incidence, and the colour is that of its mirror reflection in daylight. They and ε are means over polarisations. The film is free-standing and has that mean ε, and the sunlight is AM1.5G. The sphere is far smaller than the wavelength, and a value for a range is a mean over photon energy. The dip is the lowest clear local minimum from 390 to 750 nm, and its place is only rough.", "These are the figures of the magnetic order that is given, and can change much with that order. The plasma energy and colour can be far off if the moments are false.", "The lowest plasmon is taken as the first energy at which ε₁ rises through zero with an ε₂ under 2, or under 5 if that zero is sharp. The strongest peak of energy loss can lie far higher. Over 8 eV ε₁ often grazes zero, so the plasmon can be many eV wide, and another zero could have counted. Its energy hasn't been tested against measurement.", "The remaining notes are on the crystal's structure and ground state.", "r²SCAN puts the magnetic metals Cr, Fe and Co too low in energy beside many of their compounds, so one that has been made can seem unstable, most of all where that element is among its competing phases.", "r²SCAN can give a metal moments that are too large, or that the real one lacks, and can choose the wrong order."], "structure": {"cell": {"a": 2.757, "c": 6.59}, "sites": [["Co", "2g", 0, 0, 0.2646], ["W", "1c", 0.5, 0.5, 0], ["Ga", "1d", 0.5, 0.5, 0.5]], "relaxed_in": "r²SCAN", "starting_structure": "a calculated one from the Alexandria database"}, "values": {"unscreened_plasma_energy_of_free_electrons_eV": 4.61, "least_unscreened_plasma_energy_over_polarisations_eV": 3.96, "polarisation_of_plasmon_and_onset": "across c", "lowest_plasmon_eV": 21.67, "interband_onset_eV": null, "reflectance_percent": {"450 nm": 49, "550 nm": 48, "633 nm": 52, "650 nm": 52}, "permittivity_at_633_nm": {"ε1": 2.7, "ε2": 21}, "dip_in_reflectance": {"wavelength_nm": 540, "reflectance_percent": 48}, "interband_ε2": {"0.5 eV": 34, "0.75 eV": 33, "1 eV": 43, "1.25 eV": 34, "1.5 eV": 27, "2 eV": 20, "3 eV": 21, "5 eV": 13}, "colour_CIELAB": {"L*": 76, "a*": 2, "b*": 0, "C*": 2}, "sunlight_absorbed_by_an_opaque_piece_percent": 43, "daylight_through_a_10_nm_film_percent": 23, "width_of_hyperbolic_range_eV": 0.0, "absorption_of_a_small_sphere_in_water_um2_per_um3": {"400 to 700 nm": 11, "700 to 1350 nm": 4.7}, "mean_interband_ε2_from_800_to_2500_nm": 35}, "ground_state": {"method": "r²SCAN", "program": "dft", "energy_above_hull_meV_per_atom": 47, "magnetic_order": "antiferromagnetic"}, "notes_on_the_results": {"notes": ["The free electrons' plasma energy is 4.61 eV (4.9 across c and 4.0 along c). The plasmon is given for light polarised across c, where the crystal conducts best. That polarisation's ε₁ first rises through zero at 0.79 eV, but with an ε₂ of 37 that is too damped to count as a plasmon. The lowest zero that is sharp, or has little loss, is the plasmon at 21.67 eV.", "Up to 8 eV, the mean ε₂ of the transitions between bands has a local peak of 45 at 1.0 eV. For light polarised across c, the ε₂ of the transitions between bands is already over 1 at 0.3 eV, the lowest energy that is looked at, so no onset is given. A clear window, in which it stays under 1 just above the plasmon, is looked for only where the plasmon lies under 5 eV.", "At 633 nm, by axis, ε is 0.81 + 23i across c and 6.6 + 16i along c. Depending on the polarisation, it reflects 56% across c and 45% along c, a contrast of 10 points by the unrounded values.", "The absorption of a small sphere of it in water has no strong, clear peak between 0.5 and 5 eV, but rises to 42 μm² per μm³ by 5 eV. The sphere's plasmon needs ε₁ near −3.5 and a small ε₂.", "From 3.28 eV to 3.71 eV, ε₁ is negative for one polarisation and positive for another, and that is the widest of several such stretches. But to count as hyperbolic it has to be larger in size than ε₂ in both, and no such range is 0.05 eV wide. Within that stretch it comes nearest at 3.62 eV, where ε is 0.59 + 15i across c and −0.74 + 17i along c."]}, "run_times": {"this_property": ["r²SCAN single point with independent-particle optics (8 atoms, 972 k-points, 486-point k-mesh for the optics, 125 bands, k·p interpolation between the k-points, spin-polarised): 2.3 min on 4 vCPUs (AMD EPYC)."]}}